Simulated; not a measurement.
{"formula": "CuZnF5", "space_group": "P2_1/c", "property": "electronic permittivity and Born charges", "method": {"name": "HSE06 perturbation theory, with the ions held, on the structure from r²SCAN, in its magnetic order", "program": "dft", "known_error": "In our tests of HSE06 on 15 magnetic insulators, beside four in which it gave no value or didn't finish, the electronic permittivity was typically 6% from the measured one, and no crystal's mean error was much over 10%, except in two compounds of Eu, whose values were 20 and 51% too high."}, "notes": ["The indices and the reflectance, at normal incidence, hold well below the gap and above the vibrations, and the polarisability is by Clausius and Mossotti's relation. A single permittivity is a mean over directions, and the single index and the reflectance follow from the mean electronic permittivity. The principal indices are listed lowest first, and the birefringence is their spread.", "Tensors have x along a and y in the plane of a and b, and a Born tensor is that of the atom at its site's listed position, with a row for each direction of the field. An element's sites are numbered in the structure's order.", "The structure's stability wasn't tested in HSE06.", "The remaining notes are on the crystal's structure and ground state.", "r²SCAN can choose the wrong magnetic order, or give one to a crystal that really has none."], "caution": "Some of these results are doubtful; see the notes after them.", "values": {"electronic_permittivity": 3.21, "refractive_index": 1.79, "principal_refractive_indices": [1.754, 1.803, 1.814], "birefringence": 0.06, "reflectance_below_the_gap": 0.08, "electronic_polarisability_Å3_per_formula_unit": 8.16, "electronic_permittivity_tensor": [[3.16, 0, 0.09], [0, 3.29, 0], [0.09, 0, 3.17]], "born_charges_e": [{"site": "Cu", "mean": 2.97, "tensor": [[2.84, 0.2, -0.1], [-0.14, 2.79, -0.06], [-0.13, -0.36, 3.28]]}, {"site": "Zn", "mean": 2.68, "tensor": [[2.66, 0.01, 0.18], [0.25, 2.9, -0.01], [0.2, -0.02, 2.47]]}, {"site": "F1", "mean": -1.09, "tensor": [[-1.23, 0.65, -0.2], [0.66, -1.32, 0.26], [-0.35, 0.36, -0.72]]}, {"site": "F2", "mean": -1.13, "tensor": [[-0.7, 0.11, 0.61], [0.12, -0.57, 0.05], [0.63, -0.06, -2.12]]}, {"site": "F3", "mean": -1.05, "tensor": [[-1.33, 0.63, -0.34], [0.71, -1.14, 0.31], [-0.23, 0.22, -0.69]]}, {"site": "F4", "mean": -1.17, "tensor": [[-0.95, 0.47, -0.1], [0.47, -1.37, 0.4], [-0.18, 0.43, -1.19]]}, {"site": "F5", "mean": -1.2, "tensor": [[-1.29, 0.76, -0.03], [0.6, -1.28, 0.16], [0.07, 0.15, -1.04]]}]}, "structure": {"cell": {"a": 5.01, "b": 9.583, "c": 7.162, "beta": 110.31}, "sites": [["Cu", "4e", 0.089, 0.2446, 0.4035], ["Zn", "4e", 0.4827, 0.0088, 0.7409], ["F", "4e", 0.1327, 0.5873, 0.2008], ["F", "4e", 0.1133, 0.1935, 0.6612], ["F", "4e", 0.2391, 0.6491, 0.6446], ["F", "4e", 0.3327, 0.1044, 0.01], ["F", "4e", 0.4032, 0.1187, 0.4522]], "relaxed_in": "r²SCAN", "starting_structure": "a calculated one from the Materials Project"}, "ground_state": {"method": "r²SCAN", "program": "dft", "energy_above_hull_meV_per_atom": 42, "magnetic_order": "antiferromagnetic"}, "notes_on_the_results": {"notes": ["Where the gap without exact exchange is narrow or closed, as it is here, HSE06's electronic permittivity can be far off.", "The remaining notes are on the crystal's structure and ground state.", "Without a U, the gap in r²SCAN of a compound with moments on an open d shell can be several times too narrow."]}, "run_times": {"this_property": ["HSE06 single point (28 atoms, 36 k-points, spin-polarised): 4.0 min on 16 vCPUs (Intel Xeon).", "HSE06 DFPT permittivity and Born charges with their ground state (28 atoms, 36 k-points, further k-points of its own for the field's response, spin-polarised): 21 min on 32 vCPUs (Intel Xeon).", "Together these used 12 vCPU-hours."]}}